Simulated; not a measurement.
{"formula": "Ba2Np2O7", "space_group": "Imma", "property": "electric field gradients and quadrupole couplings", "method": {"name": "r²SCAN+U (U = 1 eV on Np)", "program": "dft", "known_error": "In our tests on 74 crystals, none a known magnet or with a U, 83 quadrupole couplings lay typically 10% from the measured ones, but small ones can be far off, and in four salts with nearly degenerate d orbitals Fe's Mössbauer splittings were mostly 1.6 to 3 times too large."}, "notes": ["The gradients are for atoms at rest. Vzz is the tensor's principal value of largest size. A coupling is the size of eQVzz/h, for the isotope's tabulated quadrupole moment Q (Stone, IAEA, INDC(NDS)-0833, 2021). A site's number counts its element's sites in the structure's order.", "Spin–orbit coupling is left out, which can move the gradients at and beside Np. In our tests it moved some heavy elements' by next to nothing, and Bi's in Bi₂Se₃ by over half.", "The gradients are those of the magnetic state, whose order, uneven filling of the orbitals or slight distortion can give a site a gradient or an asymmetry that the structure's symmetry forbids. Where it makes a site's atoms differ, the largest is given. An NQR line leaves out the hyperfine field of that order, which would split it.", "The remaining notes are on the crystal's structure and ground state.", "The ground state's moments on neptunium are the spins alone, without the orbital moments that spin–orbit coupling brings. The real moments on neptunium, and their order, may be quite different, or they may vanish.", "With spin–orbit coupling a gap in r²SCAN+U is usually too narrow, so it needn't be nearer the real one than the gap without.", "r²SCAN+U can choose the wrong magnetic order, or give one to a crystal that really has none."], "caution": "Some of these results are doubtful; see the notes after them.", "values": {"sites": {"Ba1": {"Vzz_1e21_V_per_m2": 11.6, "asymmetry": 0.48, "isotope": "137Ba", "quadrupole_coupling_size_MHz": 66.0, "highest_NQR_line_MHz": 34.3}, "Ba2": {"Vzz_1e21_V_per_m2": 12.8, "asymmetry": 0.53, "isotope": "137Ba", "quadrupole_coupling_size_MHz": 72.8, "highest_NQR_line_MHz": 38.0}, "Np1": {"Vzz_1e21_V_per_m2": null}, "Np2": {"Vzz_1e21_V_per_m2": null}, "O1": {"Vzz_1e21_V_per_m2": 0.65, "asymmetry": 0.94, "Vzz_axis": "along a", "isotope": "17O", "quadrupole_coupling_size_MHz": 0.404, "highest_NQR_line_MHz": 0.108}, "O2": {"Vzz_1e21_V_per_m2": 2.36, "asymmetry": 0.09, "Vzz_axis": "towards a neighbouring Np", "isotope": "17O", "quadrupole_coupling_size_MHz": 1.46, "highest_NQR_line_MHz": 0.437}, "O3": {"Vzz_1e21_V_per_m2": -1.44, "asymmetry": 0.83, "Vzz_axis": "at 87° to its shortest bond (to Np)", "isotope": "17O", "quadrupole_coupling_size_MHz": 0.893, "highest_NQR_line_MHz": 0.243}}}, "structure": {"cell": {"a": 8.194, "b": 11.28, "c": 8.144}, "sites": [["Ba", "4a", 0, 0, 0], ["Ba", "4c", 0.25, 0.25, 0.25], ["Np", "4b", 0, 0, 0.5], ["Np", "4d", 0.25, 0.25, 0.75], ["O", "4e", 0, 0.25, 0.8416], ["O", "8h", 0, 0.0923, 0.2882], ["O", "16j", 0.2072, 0.1205, 0.5639]], "relaxed_in": "r²SCAN+U (U = 1 eV on Np)", "starting_structure": "a guess, made by putting other elements into another crystal's structure, and relaxing or resizing it with learned potentials"}, "ground_state": {"method": "r²SCAN+U", "program": "dft", "energy_above_hull_meV_per_atom": 15, "magnetic_order": "ferromagnetic"}, "notes_on_the_results": {"notes": ["In 10²¹ V/m², Vzz comes out as +42.8 (asymmetry 0.38) at Np1 and −20.8 (asymmetry 0.48) at Np2. That isn't given as a value, since the f shell may be partly filled, and this calculation can't be relied on for which of its orbitals are filled.", "By Löwdin's projections, O1's p orbital along the axis of Vzz holds 1.54 electrons, and the two across it 1.64 each on average; O2's p orbital along the axis of Vzz holds 1.53 electrons, and the two across it 1.63 each on average; O3's p orbital along the axis of Vzz holds 1.65 electrons, and the two across it 1.58 each on average. These counts move charge from anions to cations, so they compare only between sites with like neighbours, and to about 0.03 electron. In our tests an imbalance of under 0.2 electron followed the gradient poorly.", "Where the asymmetry is near 1, Vzz's sign and axis say little.", "The remaining notes are on the crystal's structure and ground state.", "The gap depends on the magnetic order: on the k-points of the final runs in r²SCAN+U, an order with opposed spins at +2.1 meV per Np has a gap about 0.3 eV wider than the given order's.", "The electrons with a U may settle in several states, and this is the lowest that a search found in this cell."]}, "run_times": {"this_property": ["r²SCAN+U single point with electric field gradients (22 atoms, 128 k-points, spin-polarised): 88 s on 16 vCPUs (Intel Xeon).", "r²SCAN+U single point (22 atoms, 128 k-points, spin-polarised): 94 s on 16 vCPUs (Intel Xeon).", "Together these used 49 vCPU-minutes."]}}